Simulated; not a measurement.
{"formula": "Ca4CeNp3N8", "space_group": "R-3m", "property": "relaxed structure and formation energy", "method": {"name": "r²SCAN", "program": "dft", "known_error": "On compounds of Pa to Cm in our tests, with or without rVV10, it missed over 50 measured formation enthalpies by 0.07 to 0.08 eV per atom and 147 volumes by 2.2% on average."}, "notes": ["A learned potential took the relaxation's first steps, and DFT finished it. No distortion of lower symmetry was looked for, except any that an order of spins or orbitals brings, so the crystal may be unstable against one.", "The values with spin–orbit coupling rest on a further run, with no atom moved and the spins started along c. All the others leave it out. With Pa to Cm we haven't tested the coupling's effect on the formation energy against measurement, and it can differ much between functionals and between programs.", "The hull is built from a list of measured and predicted phases of these elements, in the same method. Most of those were relaxed by a learned potential and then loosely by DFT, which in a few left the potential's cell as it was.", "In our tests the cohesive energies of Th to Cm missed by up to 1 eV per atom.", "A label such as Ca1 counts that element's sites, in the structure's order.", "The formation energy is relative to fcc Ca, fcc Ce, α-Np and N₂ molecules.", "Our list of phases has no other structure of this formula, so none was compared.", "r²SCAN leaves the 4f electron of trivalent Ce at the Fermi level, which can make an insulator a metal. A partly filled 4f shell has several states in r²SCAN, and a calculation can end in one that is up to 0.1 eV per atom above the lowest.", "A partly filled 5f shell has several states in r²SCAN, and a calculation can end in one that is up to 0.1 eV per atom above the lowest, with another gap and another ranking of the magnetic orders. In our tests, r²SCAN's volumes for metals with moments on uranium, plutonium or americium ran from 6% too small to 15% too large.", "The moments on neptunium are the spins alone, without the orbital moment, which opposes the spin and is usually as large or larger. The real moments on neptunium, and their order, may be quite different, and in many such metals they vanish.", "Neptunium has no stable isotope, so this crystal is radioactive.", "r²SCAN can give a metal moments that are too large, or that the real one lacks, and can choose the wrong order."], "caution": "Some of these results are doubtful; see the notes after them.", "structure": {"cell": {"a": 7.047, "c": 17.1}, "sites": [["Ca", "3a", 0, 0, 0], ["Ca", "9e", 0.5, 0, 0], ["Ce", "3b", 0, 0, 0.5], ["Np", "9d", 0.5, 0, 0.5], ["N", "6c", 0, 0, 0.2396], ["N", "18h", 0.1632, 0.8368, 0.0933]], "relaxed_in": "r²SCAN", "before_relaxation": {"source": "a calculated one from the Alexandria database", "space_group": "R-3m", "cell": {"a": 7.019, "c": 17.108}, "sites": [["Ca", "3a", 0, 0, 0], ["Ca", "9e", 0.5, 0, 0], ["Ce", "3b", 0, 0, 0.5], ["Np", "9d", 0.5, 0, 0.5], ["N", "6c", 0, 0, 0.2391], ["N", "18h", 0.16, 0.84, 0.095]]}}, "values": {"formation_energy_eV_per_atom": -1.52, "energy_above_hull_meV_per_atom": 3, "cohesive_energy_eV_per_atom": 5.5, "band_gap_eV": 0.0, "states_at_fermi_level_per_eV_per_atom": 0.02, "unenhanced_sommerfeld_coefficient_mJ_per_K2_per_mol_of_atoms": 0.06, "density_g_per_cm3": 7.61, "volume_Å3_per_atom": 15.32, "magnetic_order": "ferromagnetic", "kind_of_order_is_decided_in_this_method": false, "net_moment_μB_per_formula_unit": 9.0, "formation_energy_with_spin_orbit_eV_per_atom": -1.53, "band_gap_with_spin_orbit_eV": 0.0, "states_at_fermi_level_with_spin_orbit_per_eV_per_atom": 0.04, "dimensions_of_bonding": 3, "is_polar": false, "nearest_neighbours_Å": {"Np–N": 2.37, "Ce–N": 2.43, "Ca–N": 2.55}, "neighbours": {"Ca1": "6 N at 2.55 Å [CaN₆ octahedron, angles 85 to 95°]", "Ca2": "6 N (2 at 2.59 and 4 at 2.60 Å) [CaN₆ octahedron, angles 85 to 95°]", "Ce": "6 N at 2.43 Å, 6 Ca at 3.50 Å and 6 Np at 3.52 Å [CeN₆ octahedron, angles 84 to 96°]", "Np": "6 N (4 at 2.37 and 2 at 2.39 Å), 6 Ca at 3.50 Å, 4 Np at 3.52 Å and 2 Ce at 3.52 Å [NpN₆ octahedron, angles 84 to 96°]", "N1": "3 Np at 2.39 Å and 3 Ca at 2.59 Å", "N2": "2 Np at 2.37 Å, 1 Ce at 2.43 Å and 3 Ca (1 at 2.55 and 2 at 2.60 Å)"}, "shortest_distances_of_other_pairs_Å": {"Ca–Ca": 3.52}, "lowest_mixture_of_other_formulas": [{"formula": "CaNpN2", "space_group": "R-3m", "share_of_atoms": 0.5, "formation_energy_eV_per_atom": -1.523, "structure_is_from": "OQMD"}, {"formula": "Ca2NpN3", "space_group": "C2/m", "share_of_atoms": 0.375, "formation_energy_eV_per_atom": -1.465, "structure_is_by_analogy": true}, {"formula": "CeN", "space_group": "Fm-3m", "share_of_atoms": 0.125, "formation_energy_eV_per_atom": -1.7, "structure_is_from": "the Materials Project"}], "energy_above_that_mixture_meV_per_atom": 3}, "notes_on_the_results": {"notes": ["The states at the Fermi level are averaged over about 0.1 eV. Its bands overlap so little that this average may be what gives it most of them, so they and the Sommerfeld coefficient are only rough.", "Through its 6 N, Ca1 shares edges with 6 Ca and 6 Np, and corners with 6 Ce. Through its 6 N, Ca2 shares edges with 6 Ca, 2 Ce and 4 Np, and corners with 6 Np. Through its 6 N, Ce shares edges with 6 Ca and 6 Np, and corners with 6 Ca. Through its 6 N, Np shares edges with 6 Ca, 2 Ce and 4 Np, and corners with 6 Ca.", "The magnetic order is undecided, since the lowest states are too close to rank with confidence.", "The gap depends on the order: in r²SCAN and on the same k-points, another state, with opposed spins and no net moment, has a gap of 0.23 eV.", "Any gap is under 0.05 eV, as the valence and conduction bands touch or nearly do. They are at most 0.04 eV apart. DFT can miss strong correlation in the 5f bands of neptunium, so the real states at the Fermi level may be quite different.", "With spin–orbit coupling it has no gap, as the valence and conduction bands, of both spins together, overlap by at least 0.03 eV.", "Its bands, in r²SCAN, touch or overlap only slightly, and that functional can close a real gap."]}, "run_times": {"relaxation_and_ground_state": ["The learned potential PET-OMat, first guess at the structure, which DFT may not use (16 atoms): 7 s on 4 vCPUs (AMD EPYC).", "r²SCAN single point, 2 runs (16 atoms): 15 s (6×6×6 k-mesh, light settings) and 2.2 min (50 k-points, spin-polarised) on 4 vCPUs.", "r²SCAN single point, 12 runs (spin-polarised): from 72 s (16 atoms, 6×6×6 k-mesh, light settings) to 24 min (32 atoms, 108 k-points, light settings) on 16 vCPUs, summing to 99 min.", "r²SCAN single point (32 atoms, 512 k-points, spin-polarised): 67 min on 32 vCPUs (Intel Xeon).", "r²SCAN relaxation, 2 runs (spin-polarised, 7 steps): 4.1 min (16 atoms, 196 k-points) and 50 min (32 atoms, 36 k-points) on 16 vCPUs (Intel Xeon).", "r²SCAN relaxation, with its SCF unconverged (32 atoms, 36 k-points, spin-polarised): 6.8 min on 16 vCPUs (Intel Xeon).", "r²SCAN single point, with its SCF unconverged (32 atoms, 512 k-points, spin-polarised): 69 min on 16 vCPUs (Intel Xeon).", "r²SCAN single point with band energies, 3 runs (16 atoms, 1,024 k-points, spin-polarised): from 1.9 min (bands at 4 k-points) to 3.7 min (bands at 111 k-points) on 16 vCPUs, summing to 7.8 min.", "r²SCAN single point with density of states (16 atoms, 4×4×4 k-mesh, 8×8×8 k-mesh for the density of states, spin-polarised): 52 s on 16 vCPUs (Intel Xeon).", "r²SCAN+SOC single point with density of states (16 atoms, 4×4×4 k-mesh, 8×8×8 k-mesh for the density of states): 6.8 min on 16 vCPUs (Intel Xeon).", "r²SCAN+SOC single point with band energies (16 atoms, 4×4×4 k-mesh, bands at 16 k-points): 4.3 min on 16 vCPUs (Intel Xeon).", "Together these used 102 vCPU-hours."]}}